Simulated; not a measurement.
{"property": "core-level binding energies and their shifts (XPS)", "surface": "dried amorphous SiO₂, with strained, exposed Si and 1.4 free OH per nm²", "species": "Ru(C6H6)(chd) ((benzene)(1,3-cyclohexadiene)ruthenium), adsorbed whole. 1 of its C is bonded to 1 Si of the surface. Within the adsorbate 1 Ru–H bond formed.", "structure_from": "r²SCAN+rVV10 in our DFT code relaxed it, after a search with a learned potential. It's the lowest structure found in which the adsorbate stays whole, and its reactions, which may lead lower, weren't searched for.", "series": ["Core levels after adsorption of compounds of Ru on dried amorphous SiO₂, with strained, exposed Si and 1.4 free OH per nm², changing the ligands", "Core levels after adsorption of Ru(C6H6)(chd) on amorphous SiO₂, changing how the surface is ended"], "slab": "The slab was cut from a glass that the learned potential PET-MAD-S 1.6 quenched from the melt, and that r²SCAN+rVV10 relaxed to zero stress. Its lower part is held, and the cut bonds there are capped with H or OH. That potential chose which silanols to condense, and annealed the top, and r²SCAN+rVV10 then chose among several forms. Here its cell has 58 O, 29 Si, 22 H, Ru and 12 C in all, on 1.45 nm², which makes 0.69 of the added species per nm². This is one patch of 1.5 nm² of one glass, whose sites differ from each other and from other patches'. It has strained small rings, and hollows about 5 Å deep. Its two silanols are a vicinal pair, with no hydrogen bond. One top Si is strongly flattened, and may be unusually reactive. The clean face is metastable, as a rearranged form of a slab of 95 atoms lies about 2.4 eV lower in r²SCAN+rVV10.", "definition": "A binding energy is the energy that takes one electron out of that atom's core shell, with the other electrons relaxed and the nuclei held, as in the main line of an X-ray photoelectron spectrum (XPS). It counts from the clean face's vacuum level, with the substrate's own lines held where they are on the clean face, as spectra are aligned in practice. A measured spectrum counts from the sample's Fermi level, and so lies several eV lower, so it's the distances between the lines here, the substrate's included, that compare with one. A shift is this line less the other, so that a positive one is a higher binding energy. Its initial-state part is the change in the depth of the shell's Kohn–Sham level without a hole, and its final-state part is the rest, which is negative where the hole is better screened. Satellites, multiplets and vibrations are left out.", "method": "Plane-wave PAW DFT in VASP 6.6.1, in r²SCAN, HSE06 and PBEsol, all on that one structure, with a cutoff of 450 eV, real-space projectors, Gaussian smearing of 0.05 eV, the Γ point, and the Coulomb kernel cut off across the vacuum. The PAW files are O, Si_GW, H, Ru and C. Each energy is the difference of two self-consistent total energies, with and without the hole (ΔSCF). The hole is spherical and has no spin, and the rest of the core is frozen. The runs have no spin. The electron leaves the slab. Our own classical correction turns the thin slab, with a hole in every cell, into a thick solid with one hole. It treats the hole as a charge in a layered dielectric (after Komsa and Pasquarello, Phys. Rev. Lett. 110, 095505, 2013), whose permittivity is the slab's own answer to a field in r²SCAN. With a hole the bands' fillings are held, with few or no empty bands, so VASP's warnings of too few bands and of their order are expected. The energy is minimised until a step gains under 3 meV, or for at most 16 steps (twice, if those still gain over 30), in PBEsol from the ground state's orbitals, and then in each other functional from the last one's. That aims at the state which grows out of the ground state, though where the hole pulls an empty level down, electrons can drift into it. Charges are Bader's, from critic2, and count the hole's own. They're only a rough guide to a shift, since a hole makes its atom's basin swell, and the border between two atoms of one element moves easily. So a species' gain of Bader electrons overstates what the hole draws from the slab, most of all where its atom is bonded to the surface. A bond here is a distance within about 0.4 Å of the sum of two covalent radii.", "scale": "The calculation gives only differences, so each functional is made to match one measured line of each element, which no shift depends on: Ru 3d5/2 at 280 eV from the Fermi level in ruthenium (as given by the X-Ray Data Booklet), with HSE06 made to match r²SCAN on RuCp2 gas instead; C 1s at 290.84 eV in CH4 gas (as given by Wang and Chong, 2025); Si 2p3/2 at 107.1 eV in SiH4 gas (our estimate from the 107.3 eV that Ozaki et al., 2016 give for Si 2p, which we take for the doublet's centre); O 1s at 539.9 eV in H2O gas (as given by Ozaki et al., 2016). ", "known_errors": "Our lab check was on OH, water and small molecules on oxides, half of them on TiO₂. r²SCAN missed 14 measured shifts between two lines of one element in one sample by 0.30 eV on average, or 11% of their mean size (HSE06 by 0.31 eV and PBEsol by 0.29 eV), and by 1.1 at most, and had the right sign in 14 of the 14 of 0.2 eV or more. It missed 4 distances between lines of unlike elements by 0.34 eV on average, or 0.16% (HSE06 by 0.26 eV and PBEsol by 0.53 eV), and by 0.5 at most. That met our own marks. It had no case like this one, with such a species on this sort of substrate, so these values' errors may be larger. A transition metal's own line in a compound is less sure: r²SCAN missed 6 measured shifts of Ti, Cr, Fe and Co between gases by 0.45 eV on average, or 18% (HSE06 by 0.30 eV). The scale of Ru is set in a metallic crystal, and carries over to other materials less well. On such scales r²SCAN's binding energies of gases were off from measurements by -0.1 to +0.1 eV for Sn, -1.2 to -0.3 eV for Ti, -1.1 to -0.3 eV for Cr, +0.3 to +0.4 eV for Fe and +0.2 to +0.9 eV for Co (at most 0.3%), and no other element was tested. A distance between such a line and another element's has that error too, and shifts between like compounds should be surer. On the molecules by which we chose the PAW files, r²SCAN's shifts differed on average from those of all-electron PySCF, whose whole core relaxes, by 0.34 eV for Ru (5%; 3 molecules; 0.07 eV in the final-state part alone), 0.05 eV for C (1%; 10 molecules; 0.03 eV in the final-state part alone), 0.18 eV for Si (7%; 6 molecules; 0.11 eV in the final-state part alone) and 0.03 eV for O (2%; 8 molecules; 0.05 eV in the final-state part alone). In tests on a few insulators and semiconductors, a line moved by 0.03 eV on average and 0.16 at most with the holes twice as far apart, at the same coverage (21 holes, in PBEsol); by 0.03 eV on average and 0.10 at most with a thicker slab (9 holes, in PBEsol); by 0.01 eV on average and 0.08 at most with a finer k-mesh (15 holes, in PBEsol); by 0.03 eV on average and 0.13 at most with a cutoff of 600 eV and exact projectors (9 holes, in r²SCAN). Between our thin slabs of one compound, the distance of the substrate's own lines from each other varies by up to about 0.4 eV (0.7 in SrTiO₃). No shift of a surface species from a free molecule was checked against measurements, and such a one also has the error of the face's vacuum level. The lines are for this coverage, and include the field of the species in the other cells. In three PBEsol tests outside metals, a quarter of the coverage moved a line by 0.14 to 0.37 eV, or 14 to 27% of the species' change to the vacuum level. A line also depends on its structure: bonds 0.02 Å shorter moved one molecule's Hf 4f by 0.22 eV.", "substrate": {"about": "Its own lines are of a hole on one atom near the clean slab's middle, which is only 5 Å under its outermost atoms, moved by their initial-state shifts to the mean of that element's atoms there.", "binding_energy_eV": {"Si 2p3/2": {"r²SCAN": 108.81, "HSE06": 108.85, "PBEsol": 108.57}, "O 1s": {"r²SCAN": 538.17, "HSE06": 538.16, "PBEsol": 538.18}}, "standard_deviation_of_those_atoms'_levels_in_r²SCAN_eV": {"Si": 0.18, "O": 0.16}, "electronic_permittivity_in_the_slab's_middle_in_r²SCAN": 2.3, "change_of_the_vacuum_level_from_the_clean_face's_in_r²SCAN_eV": -2.06}, "lines": [{"line": "Ru 3d5/2", "atom": "Ru1", "which_is": "Ru in Ru(C6H6)(chd), bonded to H and 10 C", "atoms_like_it_with_itself": 1, "bond_lengths_ang": {"H": [1.87], "C": "2.11 to 2.37"}, "height_over_the_clean_face's_outermost_heavy_atom_ang": 2.1, "binding_energy_eV": {"r²SCAN": 287.82, "HSE06": 287.89, "PBEsol": 287.65}, "shifts": [{"from": "free Ru(C6H6)(chd)'s Ru bonded to 10 C", "eV": {"r²SCAN": 2.47, "HSE06": 2.62, "PBEsol": 2.31}, "initial-state_part_in_r²SCAN_eV": 3.02, "final-state_part_in_r²SCAN_eV": -0.55}], "in_r²SCAN": {"bader_charge_without_and_with_the_hole_e": [0.69, 0.4], "species'_gain_of_bader_electrons_with_the_hole": 0.14, "correction_for_the_hole's_images_already_included_eV": 2.51}}, {"line": "C 1s", "atom": "C2", "which_is": "C in Ru(C6H6)(chd), bonded to H, 2 C and Ru, and to Si of the surface", "atoms_like_it_with_itself": 1, "bond_lengths_ang": {"H": [1.18], "C": [1.49, 1.54], "Ru": [2.37], "surface Si": [1.93]}, "height_over_the_clean_face's_outermost_heavy_atom_ang": 0.3, "binding_energy_eV": {"r²SCAN": 291.05, "HSE06": 291.16, "PBEsol": 291.2}, "shifts": [{"from": "free Ru(C6H6)(chd)'s C bonded to H, 2 C and Ru (the one at 289.13 eV in r²SCAN, 1.43, 1.52 and 2.16 Å from its heavy neighbours)", "eV": {"r²SCAN": 1.92, "HSE06": 2.05, "PBEsol": 1.84}, "initial-state_part_in_r²SCAN_eV": 2.39, "final-state_part_in_r²SCAN_eV": -0.47}], "in_r²SCAN": {"bader_charge_without_and_with_the_hole_e": [-0.53, -1.22], "species'_gain_of_bader_electrons_with_the_hole": 0.16, "correction_for_the_hole's_images_already_included_eV": 2.45}}, {"line": "C 1s", "atom": "C3", "which_is": "C in Ru(C6H6)(chd), bonded to H, 2 C and Ru", "atoms_like_it_with_itself": 9, "bond_lengths_ang": {"H": [1.08], "C": [1.4, 1.43], "Ru": [2.24]}, "height_over_the_clean_face's_outermost_heavy_atom_ang": 2.3, "binding_energy_eV": {"r²SCAN": 292.17, "HSE06": 292.37, "PBEsol": 292.15}, "shifts": [{"from": "free Ru(C6H6)(chd)'s C bonded to H, 2 C and Ru (the mean of 6 such atoms, at 290.33 eV in r²SCAN, which lie from 290.23 to 290.40)", "eV": {"r²SCAN": 1.84, "HSE06": 1.93, "PBEsol": 1.74}, "initial-state_part_in_r²SCAN_eV": 2.37, "final-state_part_in_r²SCAN_eV": -0.53}], "in_r²SCAN": {"bader_charge_without_and_with_the_hole_e": [-0.09, -1.23], "species'_gain_of_bader_electrons_with_the_hole": 0.1, "range_of_the_like_atoms'_initial-state_shifts_from_this_one_eV": [-0.78, 0.3], "correction_for_the_hole's_images_already_included_eV": 2.53}}, {"line": "C 1s", "atom": "C4", "which_is": "C in Ru(C6H6)(chd), bonded to 2 H and 2 C", "atoms_like_it_with_itself": 1, "bond_lengths_ang": {"H": [1.09, 1.09], "C": [1.52, 1.54]}, "height_over_the_clean_face's_outermost_heavy_atom_ang": 0.8, "binding_energy_eV": {"r²SCAN": 290.83, "HSE06": 290.87, "PBEsol": 290.86}, "shifts": [{"from": "free Ru(C6H6)(chd)'s C bonded to 2 H and 2 C", "eV": {"r²SCAN": 1.1, "HSE06": 1.16, "PBEsol": 1.01}, "initial-state_part_in_r²SCAN_eV": 1.79, "final-state_part_in_r²SCAN_eV": -0.69}], "in_r²SCAN": {"bader_charge_without_and_with_the_hole_e": [0.02, -1.05], "species'_gain_of_bader_electrons_with_the_hole": 0.09, "correction_for_the_hole's_images_already_included_eV": 2.46}}, {"line": "C 1s", "atom": "C5", "which_is": "C in Ru(C6H6)(chd), bonded to 2 H and 2 C", "atoms_like_it_with_itself": 1, "bond_lengths_ang": {"H": [1.09, 1.1], "C": [1.51, 1.52]}, "height_over_the_clean_face's_outermost_heavy_atom_ang": 2.2, "binding_energy_eV": {"r²SCAN": 291.35, "HSE06": 291.39, "PBEsol": 291.36}, "shifts": [{"from": "free Ru(C6H6)(chd)'s C bonded to 2 H and 2 C", "eV": {"r²SCAN": 1.61, "HSE06": 1.68, "PBEsol": 1.52}, "initial-state_part_in_r²SCAN_eV": 2.2, "final-state_part_in_r²SCAN_eV": -0.59}], "in_r²SCAN": {"bader_charge_without_and_with_the_hole_e": [0.07, -1.06], "species'_gain_of_bader_electrons_with_the_hole": 0.09, "correction_for_the_hole's_images_already_included_eV": 2.53}}, {"line": "Si 2p3/2", "atom": "Si6", "which_is": "surface Si bonded to 4 O, and to C of the species", "atoms_like_it_with_itself": 1, "bond_lengths_ang": {"O": [1.72, 1.76, 1.76, 1.76], "species C": [1.93]}, "height_over_the_clean_face's_outermost_heavy_atom_ang": -1.4, "binding_energy_eV": {"r²SCAN": 108.26, "HSE06": 108.32, "PBEsol": 108.07}, "shifts": [{"from": "the substrate's own line", "eV": {"r²SCAN": -0.55, "HSE06": -0.53, "PBEsol": -0.51}, "initial-state_part_in_r²SCAN_eV": 0.06, "final-state_part_in_r²SCAN_eV": -0.61}], "in_r²SCAN": {"bader_charge_without_and_with_the_hole_e": [3.16, 2.99], "correction_for_the_hole's_images_already_included_eV": 2.32}}], "agreement_of_the_functionals": {"shifts_whose_sign_they_agree_on": 6, "shifts_whose_sign_they_disagree_on": 0, "their_mean_span": "0.18 eV, or 11% of the shifts' mean size"}, "clean_face's_top_atoms'_binding_energies_in_r²SCAN_eV": ["Si bonded to 4 O, 1.1 Å deep: 109.34"], "structure": {"about": "In Å, with z along the outward normal. The atoms with lines are numbered, and the rest of the species and the slab's nearest atoms follow.", "cell_ang": [[12.048, 0.0, 0.0], [-0.184, 12.041, 0.0], [0.0, 0.0, 26.0]], "atoms": ["Ru1 0.00 0.00 0.00", "C2 -0.34 -1.47 -1.82", "C3 -1.73 1.40 0.18", "C4 -0.23 -2.94 -1.36", "C5 0.23 -3.01 0.09", "Si6 -1.19 -1.18 -3.53", "C 0.60 2.07 0.36", "C 0.71 1.32 1.56", "C -0.41 0.63 2.09", "C -1.62 0.64 1.38", "C -0.65 2.16 -0.31", "H 1.46 2.58 -0.06", "H 1.67 1.24 2.06", "H -0.31 0.04 2.99", "H -2.46 0.05 1.73", "H -2.64 1.37 -0.40", "H -0.75 2.71 -1.23", "C 1.11 -1.82 0.42", "C 1.76 -1.08 -0.60", "C 0.96 -0.75 -1.72", "H 0.49 -3.43 -2.01", "H -1.18 -3.45 -1.51", "H -0.62 -3.03 0.77", "H 0.80 -3.93 0.27", "H 1.61 -1.86 1.39", "H 2.73 -0.61 -0.46", "H 1.32 -0.13 -2.53", "H -1.14 -0.99 -1.11", "O -0.24 -0.16 -4.54", "O -0.30 -2.55 -4.17", "O -1.95 0.32 -3.01", "O -2.75 -1.99 -3.48", "O -0.87 4.44 -2.92", "O 1.51 3.56 -2.28", "H 1.38 2.67 -2.61", "O -3.00 2.63 -2.79", "O 1.45 6.13 -2.68", "O -2.57 -0.67 -6.04", "O 1.86 -4.19 -4.55", "Si -2.45 4.10 -3.31", "Si -3.27 1.11 -3.42", "Si 0.72 4.71 -3.15", "Si -0.17 0.54 -5.98", "Si -4.34 -1.61 -3.70", "Si 0.89 -3.00 -5.15", "Si 2.79 -5.13 -3.63", "O -2.37 -3.30 -5.94", "O -4.48 -0.04 -3.15", "O 1.93 -1.81 -5.56"]}, "run_times": ["the ground state of a slab in VASP, in PBEsol and then r²SCAN and then HSE06, with its answer to a field (122 atoms): 1,019 s on 16 vCPUs (AMD EPYC).", "a core hole of a slab in VASP, in PBEsol and then r²SCAN and then HSE06, 6 runs (122 atoms): 644 to 1,070 s each on 16 vCPUs (AMD EPYC)."]}